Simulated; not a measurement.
{"formula": "Ca4MgAg3", "space_group": "P4/mmm", "property": "orbital make-up of the electronic states", "method": {"name": "r²SCAN, with Löwdin's projections of the states", "program": "our DFT code", "known_error": "In our tests on 61 crystals, our DFT code and VASP agreed within 0.05 eV on a centre and 1 point on a share nine times in ten, but another choice of orbitals often changes a share by 10 to 60% of itself, and typically moves a centre by 0.1 eV, or by 0.3 for an early metal's d and 0.7 for a metal's p."}, "notes": ["Our DFT code projects the states on free atoms' orbitals, made orthogonal by Löwdin's method, and our own script averages over energy, so counts and shares are approximate.", "A shell's centre is the mean energy of the middle 80% of its filled states, over all its element's atoms, and its marks are the means around their 10% and 90% points. Its count includes its share of the bonds, so a formally empty shell has one too.", "Energies are from the Fermi level, and states are counted down to −12 eV. A shell may have gaps between its marks, so its centre is a mean and needn't be a level. Weight in a distant band can pull a mark far out, and the centre too.", "Densities of states are of both spins, and are converged to about 5%, except beside narrow peaks and in dips. Those at the Fermi level are averaged over about 0.1 eV, so beside a steep edge they take in its tail.", "The empty d shell of Ca is projected on for the shares, and not for the counts.", "The d shell of Ca is wide enough to take in part of the neighbours' states, so its weight at the Fermi level can be too high."], "caution": "Some of these results are doubtful; see the notes after them.", "values": {"filled_shells": {"Ag 4d": {"electrons_per_atom": 9.9, "centre_eV": -4.89, "lower_mark_eV": -5.2, "upper_mark_eV": -4.6}}, "states_at_the_fermi_level_per_eV_per_atom": 0.86, "mean_states_per_eV_per_atom_in_ranges_from_the_fermi_level": {"−1.5 to 0 eV": 0.41, "−0.3 to 0 eV": 0.77, "0 to 0.3 eV": 0.74, "0 to 1.5 eV": 0.6}, "shares_at_the_fermi_level_percent": {"Ca 3d": 53, "Ag 4d": 1, "the rest": 45}, "states_at_the_fermi_level_per_eV_per_atom_of_its_element": {"Ca 3d": 0.92, "Ag 4d": 0.034}}, "structure": {"cell": {"a": 5.27, "c": 7.593}, "sites": [["Ca", "4i", 0, 0.5, 0.2608], ["Mg", "1a", 0, 0, 0], ["Ag", "1b", 0, 0, 0.5], ["Ag", "1c", 0.5, 0.5, 0], ["Ag", "1d", 0.5, 0.5, 0.5]], "relaxed_in": "r²SCAN", "starting_structure": "a calculated one from the Alexandria database"}, "ground_state": {"method": "r²SCAN", "program": "our DFT code", "energy_above_hull_meV_per_atom": 68, "magnetic_order": "none"}, "notes_on_the_results": {"notes": ["Within 1.5 eV of the Fermi level the density of states, per eV and atom and averaged over about 0.1 eV, is highest (0.88) at −0.05 eV. It stays above half of that from −0.47 to +1.08 eV. Within 1.5 eV of the Fermi level it is lowest (0.24) at −1.40 eV.", "The rest of the states lies in shells that aren't named, such as most elements' outer s, or in no orbital, as between the atoms. At the Fermi level it is so large that the named shells are a poor description. Most metals' empty p shells aren't projected on, so their neighbours' counts and shares take in part of that weight."]}, "run_times": {"this_property": ["Our DFT code, r²SCAN single point with density of states, 2 runs (8 atoms, 245 k-points, 1,521-point k-mesh for the density of states): 13 to 20 s each on 16 vCPUs (AMD EPYC).", "Of these, the runs added for the analysis of the shells (methods run: r²SCAN) used 5.3 vCPU-minutes.", "Of these, the runs added for the analysis of the Fermi level (methods run: r²SCAN) used 3.5 vCPU-minutes.", "A calculation may also rest on runs that weren't added for it."]}}